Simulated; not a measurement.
{"property": "adsorption energy", "adsorbate": "B2H6", "adsorbate_name": "diborane", "adsorbate_formula": "H6B2", "surface": "a free monolayer of WSe₂", "series": ["Adsorption of B2H6 on layered materials, changing the material"], "definition": "The energy of the slab with one adsorbate, less those of the relaxed clean slab and the free adsorbate, so that a negative one means binding. It has no zero-point, thermal or spin–orbit term.", "method": "Plane-wave PAW DFT, with a dipole correction and Gaussian smearing of 0.01 eV, extrapolated to none. r²SCAN+rVV10 relaxed the slabs at a cutoff of 570 eV with a shifted 2×2 mesh. rev-vdW-DF2, RPBE-D3, HSE06-D3 and ωB97M-V are self-consistent single points on those structures, at 510 eV (570 for ωB97M-V). D3 is the dftd3 library's, with zero damping for RPBE and Becke–Johnson damping for HSE06. The free adsorbate is in a box, at Γ. The DFT code's cutoffs are the middle of a smooth edge, and its single points have its search for lower electronic states. The slab's runs have no spin, and that with the adsorbate was tested for a magnetic state.", "slab": "The sheet has the bulk crystal's lattice, and one atom is held so that it can't drift. Its cell has 32 Se and 16 W, and one adsorbate on one side, which is 0.66 per nm².", "search": "The learned potential PET-MAD with D3 proposed poses from 80 starts and 48 further moves. DFT took a few steps in 10 trials, and went on to relax 4. The search was for the whole molecule, and didn't look for its reactions, whose products may lie much lower. Starts were put in contact, so a barrier may lie between the gas and a structure here.", "known_errors": "Against 9 measured energies of hydrocarbons, N₂ and CO on graphite or graphene, r²SCAN+rVV10 passed our check. It missed them by 0.01 eV on average (3% of their mean), and changes between like cases by 0.02 eV (7%). The other methods' errors in the energies were 6% in rev-vdW-DF2 and 6% in RPBE-D3. None of those adsorbates had B, so this case counts as unchecked. In 76 adsorptions of molecules on silicon and, less often, its oxide and nitride, mostly weak ones, the mean differences from our values corrected to CCSD(T) were 8% (0.05 eV) for r²SCAN+rVV10, 10% for rev-vdW-DF2, 12% for ωB97M-V, 15% for RPBE-D3 and 17% for HSE06-D3. In 70 random cases, two searches that were at least as thorough as this one differed by over 0.05 eV in five (by up to 1.2 eV, or about 50%), and in a sixth only one of them found a minimum with the molecule whole. So a lower structure is missed in a few per cent or more. In 25 cases, 1.3 to 2 times the area moved the energy by 0.02 eV on average (1%), and 0.19 at most. In 27 cases on nine crystalline faces, a slab half as thick again moved it by 0.01 eV on average (1%) and 0.08 at most, but on rutile TiO₂(110) the thickness moved it by up to 0.3 eV (12%).", "adsorption_energy_eV": {"r²SCAN+rVV10": -0.22, "rev-vdW-DF2": -0.22, "RPBE-D3": -0.28, "HSE06-D3": -0.35, "ωB97M-V": -0.27}, "agreement": "The 5 functionals agree on the sign. They span 0.13 eV, or 59% of r²SCAN+rVV10's value.", "in_r²SCAN+rVV10": {"geometry": {"about": "A bond here is a distance within 0.4 Å of the sum of two covalent radii, or 0.3 Å with H.", "binding": "No atom of it is within bonding distance of the surface, and it has no ordinary hydrogen bond.", "pair_that_comes_nearest_to_a_bond_ang": {"adsorbate H to surface Se": 3.04}, "height_of_its_lowest_B_over_the_outermost_Se_ang": 3.4, "its_most_changed_bonds_free_and_adsorbed_ang": {"B–H": [[1.313, 1.316], [1.313, 1.316], [1.188, 1.19], [1.188, 1.19]]}, "largest_move_in_the_slab_but_for_H_ang": {"Se": 0.01}, "shortest_distance_to_its_periodic_images_ang": 10.18}, "parts_of_the_energy_eV": {"straining_the_slab": 0.0, "straining_the_adsorbate": 0.0, "joining_the_two_in_those_shapes": -0.22}, "rVV10's_term_within_the_whole_eV": -0.16, "bader_charges_e": {"net_on_the_adsorbate's_atoms": -0.02}, "dipole_of_the_free_adsorbate_debye": 0.0, "shift_of_the_vacuum_level_on_adsorption_eV": 0.0, "structure": {"about": "In Å, from the slab's nearest atom, with z along the outward normal.", "cell_ang": [[13.2, 0.0, 0.0], [-6.6, 11.431, 0.0], [0.0, 0.0, 24.0]], "adsorbate": ["B -0.78 0.92 3.41", "H -0.21 1.90 3.06", "H -1.65 1.23 4.34", "H -0.19 -0.06 3.74", "B -2.53 0.91 3.41", "H -3.11 -0.07 3.75", "H -1.65 0.59 2.49", "H -3.11 1.89 3.07"], "nearest_atoms_of_the_slab": ["Se 0.00 0.00 0.00", "Se -3.31 0.00 0.00", "Se -1.65 2.86 0.00", "Se 1.65 2.86 0.00", "Se -4.95 2.86 0.00", "W -1.65 0.96 -1.66", "Se -1.65 -2.85 0.00", "Se 0.00 5.72 0.00", "Se -3.30 5.72 0.00", "Se -4.95 -2.85 0.00"]}}, "orbital_levels_from_the_vacuum_eV": {"about": "A thin slab's edges differ from a thick crystal's, and may be those of either face. An empty level within 1.2 eV of the vacuum is left out.", "r²SCAN+rVV10": {"clean_slab_over_the_whole_zone": {"highest_filled": -5.35, "lowest_empty": -3.65}, "free_adsorbate": {"highest_filled": -8.14, "lowest_empty": -1.6}, "clean_slab_on_the_mesh": {"highest_filled": -5.4, "lowest_empty": -3.58}, "with_the_adsorbate_on_the_mesh": {"highest_filled": -5.4, "lowest_empty": -3.57, "shares_of_those_on_the_adsorbate": [0.0, 0.0]}}, "HSE06": {"clean_slab_over_the_whole_zone": {"highest_filled": -5.48, "lowest_empty": -3.44}, "free_adsorbate": {"highest_filled": -8.85, "lowest_empty": -1.37}, "clean_slab_on_the_mesh": {"highest_filled": -5.54, "lowest_empty": -3.36}, "with_the_adsorbate_on_the_mesh": {"highest_filled": -5.54, "lowest_empty": -3.36, "shares_of_those_on_the_adsorbate": [0.0, 0.0]}}}, "runs_below": "They are those on the slab with its adsorbate, and any that ran out of memory. The references' had like inputs, and are left out with their warnings. The first steps were stopped after six on purpose, which the DFT code can call a failure.", "run_times": ["search for poses with the learned potential PET-MAD-S 1.6.0 and D3 (56 atoms): 414 s on 16 vCPUs (AMD EPYC).", "r²SCAN+rVV10 first steps from several poses in the DFT code, 3 runs (56 atoms): 501 to 999 s each on 8 vCPUs (AMD EPYC).", "r²SCAN+rVV10 relaxation, 2 runs (56 atoms): 150 to 155 s each on 8 vCPUs (Intel Xeon).", "r²SCAN+rVV10 single point, 2 runs (56 atoms): 367 to 570 s each on 16 vCPUs (AMD EPYC, Intel Xeon).", "rev-vdW-DF2 and RPBE single points (56 atoms): 76 s on 8 vCPUs (AMD EPYC).", "run in the DFT code that needed more memory, 2 runs: 765 to 963 s each on 8 vCPUs (AMD EPYC).", "HSE06 single point (56 atoms): 728 s on 16 vCPUs (Intel Xeon).", "ωB97M-V single point (56 atoms): 3,121 s on 16 vCPUs (AMD EPYC)."]}